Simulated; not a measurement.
{"series": "recombinative desorption, as the crystal changes (reaction: F* + H* → HF(g); face: (110); cover of the other sites: H; site: two top atoms that face each other across a trough)", "what_changes": "the crystal", "about": "These values are gathered from the members' own records, and the series may have further members that aren't given here. A pair of members is compared in the methods that have both. The methods disagree on it if two put it in opposite orders, each by more than any stated margin, and it's otherwise too close to tell if one is within that margin. Signs are counted likewise. A percentage is null where the mean size is within the margin. Agreement between methods doesn't show that they're right.", "quantities": [{"quantity": "the largest rise on the whole way from the reactants to the products, any desorption included, in eV", "methods_and_checks": [{"for": ["Ge, at two top atoms that face each other across a trough (Ge–F and Ge–H)"], "about": "Plane-wave PAW DFT on slabs in the DFT code, with no zero-point terms. A learned potential proposed the structures, r²SCAN+rVV10 converged them, and any other method is a single point on those. This sort of step missed our check against measurements. Against 6 measured barriers to the desorption of H₂ from Si, Ge and diamond, and of HCl and HBr from Ge, with zero-point terms added and the lowest of our mechanisms for each, r²SCAN+rVV10 was off by 0.33 eV on average (15% of their mean size), and too high in 4. On the same structures the error was 0.34 eV (15%) in HSE06-D3(BJ), 0.43 eV (19%) in rev-vdW-DF2, 0.49 eV (21%) in RPBE. Of 8 differences over 0.3 eV between those cases, r²SCAN+rVV10 had the right sign in 8, and was off by 0.63 eV (39%) on average. Most of the references rest on desorption peaks with an assumed prefactor, and are uncertain by about 15%. The largest misses, on diamond, are each for one mechanism. RPBE has no dispersion term, so can put a state that dispersion binds, as it does a large adsorbed molecule, far too high. The methods' agreement is therefore also counted without it."}, {"for": ["Si, at two top atoms that face each other across a trough (Si–F and Si–H)"], "about": "Plane-wave PAW DFT on slabs in the DFT code, with no zero-point terms. A learned potential proposed the structures, r²SCAN+rVV10 converged them, and any other method is a single point on those. This sort of step missed our check against measurements. Against 6 measured barriers to the desorption of H₂ from Si, Ge and diamond, and of HCl and HBr from Ge, with zero-point terms added and the lowest of our mechanisms for each, r²SCAN+rVV10 was off by 0.33 eV on average (15% of their mean size), and too high in 4. On the same structures the error was 0.34 eV (15%) in HSE06-D3(BJ), 0.43 eV (19%) in rev-vdW-DF2, 0.49 eV (21%) in RPBE. Of 8 differences over 0.3 eV between those cases, r²SCAN+rVV10 had the right sign in 8, and was off by 0.63 eV (39%) on average. Most of the references rest on desorption peaks with an assumed prefactor, and are uncertain by about 15%. The largest misses, on diamond, are each for one mechanism. RPBE has no dispersion term, so can put a state that dispersion binds, as it does a large adsorbed molecule, far too high. The methods' agreement is therefore also counted without it. A value “on a cluster” is a hybrid's on the slab, corrected to the named method on a cluster that is cut from it, and so isn't independent of that hybrid's."}], "members": [{"member": "Ge, at two top atoms that face each other across a trough (Ge–F and Ge–H)", "note": "No saddle was found.", "r²SCAN+rVV10": 2.09, "HSE06-D3(BJ)": 1.99, "rev-vdW-DF2": 1.85, "RPBE": 1.61}, {"member": "Si, at two top atoms that face each other across a trough (Si–F and Si–H)", "note": "No saddle was found. Its own record lists a doubt.", "r²SCAN+rVV10": 3.31, "HSE06-D3(BJ)": 3.17, "rev-vdW-DF2": 3.22, "RPBE": 3.03}], "agreement": {"margin": 0.03, "all methods but RPBE": {"on_each_member's_sign": {"agree": 2, "disagree": 0}, "on_each_pair's_order": {"agree": 1, "disagree": 0}}, "all methods": {"on_each_member's_sign": {"agree": 2, "disagree": 0}, "on_each_pair's_order": {"agree": 1, "disagree": 0}}, "HSE06-D3(BJ) against r²SCAN+rVV10": {"on_each_member's_sign": {"agree": 2, "disagree": 0}, "on_each_pair's_order": {"agree": 1, "disagree": 0}, "mean_difference": -0.12, "mean_absolute_difference_as_percent_of_the_mean_size": 4.4, "mean_absolute_difference_in_changes_between_members_as_percent_of_their_mean_size": 3.3}, "rev-vdW-DF2 against r²SCAN+rVV10": {"on_each_member's_sign": {"agree": 2, "disagree": 0}, "on_each_pair's_order": {"agree": 1, "disagree": 0}, "mean_difference": -0.165, "mean_absolute_difference_as_percent_of_the_mean_size": 6.1, "mean_absolute_difference_in_changes_between_members_as_percent_of_their_mean_size": 12.3}, "RPBE against r²SCAN+rVV10": {"on_each_member's_sign": {"agree": 2, "disagree": 0}, "on_each_pair's_order": {"agree": 1, "disagree": 0}, "mean_difference": -0.38, "mean_absolute_difference_as_percent_of_the_mean_size": 14.1, "mean_absolute_difference_in_changes_between_members_as_percent_of_their_mean_size": 16.4}}}, {"quantity": "the reaction energy, in eV", "methods_and_checks": [{"for": ["Ge, at two top atoms that face each other across a trough (Ge–F and Ge–H)"], "about": "Plane-wave PAW DFT on slabs in the DFT code, with no zero-point terms. A learned potential proposed the structures, r²SCAN+rVV10 converged them, and any other method is a single point on those. This sort of step missed our check against measurements. Against 6 measured barriers to the desorption of H₂ from Si, Ge and diamond, and of HCl and HBr from Ge, with zero-point terms added and the lowest of our mechanisms for each, r²SCAN+rVV10 was off by 0.33 eV on average (15% of their mean size), and too high in 4. On the same structures the error was 0.34 eV (15%) in HSE06-D3(BJ), 0.43 eV (19%) in rev-vdW-DF2, 0.49 eV (21%) in RPBE. Of 8 differences over 0.3 eV between those cases, r²SCAN+rVV10 had the right sign in 8, and was off by 0.63 eV (39%) on average. Most of the references rest on desorption peaks with an assumed prefactor, and are uncertain by about 15%. The largest misses, on diamond, are each for one mechanism. RPBE has no dispersion term, so can put a state that dispersion binds, as it does a large adsorbed molecule, far too high. The methods' agreement is therefore also counted without it."}, {"for": ["Si, at two top atoms that face each other across a trough (Si–F and Si–H)"], "about": "Plane-wave PAW DFT on slabs in the DFT code, with no zero-point terms. A learned potential proposed the structures, r²SCAN+rVV10 converged them, and any other method is a single point on those. This sort of step missed our check against measurements. Against 6 measured barriers to the desorption of H₂ from Si, Ge and diamond, and of HCl and HBr from Ge, with zero-point terms added and the lowest of our mechanisms for each, r²SCAN+rVV10 was off by 0.33 eV on average (15% of their mean size), and too high in 4. On the same structures the error was 0.34 eV (15%) in HSE06-D3(BJ), 0.43 eV (19%) in rev-vdW-DF2, 0.49 eV (21%) in RPBE. Of 8 differences over 0.3 eV between those cases, r²SCAN+rVV10 had the right sign in 8, and was off by 0.63 eV (39%) on average. Most of the references rest on desorption peaks with an assumed prefactor, and are uncertain by about 15%. The largest misses, on diamond, are each for one mechanism. RPBE has no dispersion term, so can put a state that dispersion binds, as it does a large adsorbed molecule, far too high. The methods' agreement is therefore also counted without it. A value “on a cluster” is a hybrid's on the slab, corrected to the named method on a cluster that is cut from it, and so isn't independent of that hybrid's."}], "members": [{"member": "Ge, at two top atoms that face each other across a trough (Ge–F and Ge–H)", "r²SCAN+rVV10": 2.09, "HSE06-D3(BJ)": 1.99, "rev-vdW-DF2": 1.85, "RPBE": 1.61}, {"member": "Si, at two top atoms that face each other across a trough (Si–F and Si–H)", "note": "Its own record lists a doubt.", "r²SCAN+rVV10": 3.31, "HSE06-D3(BJ)": 3.15, "rev-vdW-DF2": 3.22, "RPBE": 2.89}], "agreement": {"margin": 0.03, "all methods but RPBE": {"on_each_member's_sign": {"agree": 2, "disagree": 0}, "on_each_pair's_order": {"agree": 1, "disagree": 0}}, "all methods": {"on_each_member's_sign": {"agree": 2, "disagree": 0}, "on_each_pair's_order": {"agree": 1, "disagree": 0}}, "HSE06-D3(BJ) against r²SCAN+rVV10": {"on_each_member's_sign": {"agree": 2, "disagree": 0}, "on_each_pair's_order": {"agree": 1, "disagree": 0}, "mean_difference": -0.13, "mean_absolute_difference_as_percent_of_the_mean_size": 4.8, "mean_absolute_difference_in_changes_between_members_as_percent_of_their_mean_size": 4.9}, "rev-vdW-DF2 against r²SCAN+rVV10": {"on_each_member's_sign": {"agree": 2, "disagree": 0}, "on_each_pair's_order": {"agree": 1, "disagree": 0}, "mean_difference": -0.165, "mean_absolute_difference_as_percent_of_the_mean_size": 6.1, "mean_absolute_difference_in_changes_between_members_as_percent_of_their_mean_size": 12.3}, "RPBE against r²SCAN+rVV10": {"on_each_member's_sign": {"agree": 2, "disagree": 0}, "on_each_pair's_order": {"agree": 1, "disagree": 0}, "mean_difference": -0.45, "mean_absolute_difference_as_percent_of_the_mean_size": 16.7, "mean_absolute_difference_in_changes_between_members_as_percent_of_their_mean_size": 4.9}}}]}